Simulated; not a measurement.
{"formula": "Sc2HfP3", "space_group": "C2/m", "property": "optical response and colour of a metal", "method": {"name": "r²SCAN", "program": "dft", "known_error": "In our tests on 21 metals, its reflectance near 633 nm missed the measured one by 4 percentage points in the median, but by 19 to 28 in copper, TiN and AuAl₂, and in an earlier test by 38 in VN."}, "notes": ["The spectrum is that of independent particles, without local fields or spin–orbit coupling. The free electrons' damping isn't calculated, but taken as 0.1 eV. The transitions between bands are smeared by 0.1 eV, and their lifetimes, which would smooth peaks and dips, are left out.", "A reflectance is a flat surface's at normal incidence, and the colour is that of its mirror reflection in daylight. They and ε are means over polarisations. The film is free-standing and has that mean ε, and the sunlight is AM1.5G. The sphere is far smaller than the wavelength, and a value for a range is a mean over photon energy.", "The lowest plasmon is taken as the first energy at which ε₁ rises through zero with an ε₂ under 2, or under 5 if that zero is sharp. The strongest peak of energy loss can lie far higher. Over 8 eV ε₁ often grazes zero, so the plasmon can be many eV wide, and another zero could have counted. Its energy hasn't been tested against measurement."], "values": {"unscreened_plasma_energy_of_free_electrons_eV": 4.7, "least_unscreened_plasma_energy_over_polarisations_eV": 4.63, "polarisation_of_plasmon_and_onset": "none, as they are those of the mean ε", "lowest_plasmon_eV": 18.46, "interband_onset_eV": null, "reflectance_percent": {"450 nm": 41, "550 nm": 36, "633 nm": 33, "650 nm": 33}, "permittivity_at_633_nm": {"ε1": 7.3, "ε2": 8.3}, "interband_ε2": {"0.5 eV": 4.4, "0.75 eV": 5.1, "1 eV": 6.6, "1.25 eV": 6.8, "1.5 eV": 7.1, "2 eV": 8.1, "3 eV": 12, "5 eV": 9.4}, "colour_CIELAB": {"L*": 67, "a*": -2, "b*": -5, "C*": 6}, "sunlight_absorbed_by_an_opaque_piece_percent": 56, "daylight_through_a_10_nm_film_percent": 39, "width_of_hyperbolic_range_eV": 0.0, "absorption_of_a_small_sphere_in_water_um2_per_um3": {"400 to 700 nm": 12, "700 to 1350 nm": 12}, "mean_interband_ε2_from_800_to_2500_nm": 6.1}, "structure": {"cell": {"a": 6.461, "b": 11.191, "c": 6.472, "beta": 109.43}, "sites": [["Sc", "2a", 0, 0, 0], ["Sc", "2d", 0, 0.5, 0.5], ["Sc", "4g", 0, 0.3343, 0], ["Hf", "4h", 0, 0.1667, 0.5], ["P", "4i", 0.2472, 0, 0.7475], ["P", "8j", 0.2496, 0.1676, 0.2521]], "relaxed_in": "r²SCAN", "starting_structure": "a calculated one from the Alexandria database"}, "ground_state": {"method": "r²SCAN", "program": "dft", "energy_above_hull_meV_per_atom": 0, "magnetic_order": "none"}, "notes_on_the_results": {"notes": ["The free electrons' plasma energy is 4.70 eV (4.8 at 20° from a, 4.7 along b and 4.6 at 40° from c). The mean ε₁ first rises through zero at 1.29 eV, but with an ε₂ of 7.9 that is too damped to count as a plasmon. The lowest zero that is sharp, or has little loss, is the plasmon at 18.46 eV.", "Up to 8 eV, the mean ε₂ of the transitions between bands has a local peak of 13 at 2.8 eV. It is already over 1 at 0.3 eV, the lowest energy that is looked at, so no onset is given. A clear window, in which it stays under 1 just above the plasmon, is looked for only where the plasmon lies under 5 eV.", "Between 0.5 and 5 eV, a small sphere of it in water absorbs with its most prominent peak at 1.20 eV, where its cross-section for each volume is 15 μm² per μm³ and ε is −2.0 + 8.0i for the polarisation that absorbs most. By 5 eV that cross-section has risen further, to 45. The sphere's plasmon needs ε₁ near −3.5 and a small ε₂.", "From 7.66 eV to 7.74 eV, ε₁ is negative for one polarisation and positive for another. But to count as hyperbolic it has to be larger in size than ε₂ in both, and no such range is 0.05 eV wide. Within that stretch it comes nearest at 7.69 eV, where ε is −0.13 + 5.1i at 10° from a and 0.12 + 5.0i nearly perpendicular to the ab plane."]}, "run_times": {"this_property": ["r²SCAN single point with independent-particle optics (12 atoms, 288 k-points, 160 bands, k·p interpolation between the k-points): 80 s on 16 vCPUs (AMD EPYC)."]}}